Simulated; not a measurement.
{"fragment": "Si(CH3)(OH)", "formula": "SiCH4O", "face": "Mo(110)", "about": "Part of a network of reactions for the thermal atomic layer deposition of Mo on itself. The slab was cut from the crystal at rev-vdW-DF2's lattice (a = 3.149 Å), and is 6.7 Å thick, with its lowest 50% of atoms held. In rev-vdW-DF2's tests of this slab with Cl, CO and an adatom, a finer k-mesh than the energies' moved an energy of adsorption by up to 0.03 eV (1.5%), a wider cell (where the site was the same) by 0.02 eV (0.8%), and more held layers by 0.02 eV (0.9%), where the percentages are of those energies' mean size. ", "method": "Plane-wave PAW DFT. rev-vdW-DF2 made the structures and vibrations, from starts that learned potentials proposed, and r²SCAN+rVV10, optB88-vdW and RPBE are single points on those structures. optB88-vdW is close kin to rev-vdW-DF2, so their agreement shows little, and RPBE has no dispersion, so it binds large fragments too weakly. A star marks what is adsorbed. Each fragment is alone in its cell on a clean face, where a film that grows is crowded and rough. Energies are electronic, with no zero-point energy unless they say so. The slab is Mo64, with its lowest 32 atoms held, in a cell of 1.12 nm² by 25 Å, with a dipole correction. Its k-mesh is 2×2 shifted for structures and 3×3 for energies, which are extrapolated from a Gaussian smearing of 0.2 eV. Each energy had a search for lower electronic states. rev-vdW-DF2's also tested for a magnet, and the other methods have spin only where it found one. Free molecules and solids were relaxed in rev-vdW-DF2 too, in cells and meshes of their own, and each method has one cutoff for them and the slab. Atoms count as bonded within 1.22 times the sum of their covalent radii plus 0.1 Å, and hollows of different stacking aren't told apart. Wavenumbers are with the slab held still, so by the reduced mass the stretch of a bond to one of its atoms is too low, by up to about half where that atom is much the lighter.", "search": "The learned potential PET-MAD relaxed 112 starts, which were made by docking it at random sites. It then tried 64 changes to the lowest. Another learned potential relaxed 144 more starts. DFT relaxed 5 of the proposed structures.", "known_errors": ["Against 9 binding energies of H, O and small molecules on Ru, Rh and Ir, derived from measurements, the mean absolute error was 0.33 eV (29% of the mean size) in rev-vdW-DF2, 0.49 (43%) in r²SCAN+rVV10, 0.33 (29%) in optB88-vdW and 0.29 (25%) in RPBE. In rev-vdW-DF2, all of them were too strong. RPBE's error is mostly that of NH₃ and two alkanes, which it binds too weakly or not at all. In rev-vdW-DF2, 7 differences between them of over 0.2 eV (0.61 on average) were 25% off, and 100% had the right sign. So rev-vdW-DF2 missed our pass mark (0.2 eV and 25%, with differences under 50% off and 85% right in sign). Trends between faces are barely tested. No measured case had a halogen, a precursor or a large ligand, or was on Mo or a compound.", "A random 75 early fragments were searched again, about three times as hard and from another seed. In rev-vdW-DF2 that found a state over 0.1 eV lower (3% of a mean formation energy) in 6 of them, by at most 0.8 eV. The larger ones among them had had about 50 to 65 starts on PET-MAD, where later ones have 112."], "first_starts_that_became_something_else_on_PET-MAD": {"SiCH3* + OH*": 3}, "formation_energy_eV": {"reaction": "CH4(g) + SiH4(g) + H2O(g) → Si(CH3)(OH)* + 3 H2(g)", "rev-vdW-DF2": -2.05, "r²SCAN+rVV10": -2.21, "optB88-vdW": -2.01, "RPBE": -1.06, "range": "1.15 eV, 63% of their mean size (0.20 eV without RPBE)", "signs": "agree"}, "in_rev-vdW-DF2": {"bonded": "Si to 3 Mo; O to 2 Mo", "bonds_to_the_slab_Å": {"Si5–Mo(s)": [2.45, 2.63, 2.77], "O6–Mo(s)": [2.28, 2.32]}, "own_bonds_Å": {"C1–H2": 1.1, "C1–H3": 1.1, "C1–H4": 1.1, "C1–Si5": 1.88, "Si5–O6": 1.84, "O6–H7": 0.98}, "bader_charge_e": -0.39, "bader_charges_e": {"C1": -0.72, "H2": 0.02, "H3": 0.03, "H4": 0.02, "Si5": 1.04, "O6": -1.36, "H7": 0.57}, "work_function_eV": {"clean": 4.84, "with_it": 4.22}, "d_band_centre_of_the_bonded_atoms_when_clean_eV": -0.21, "largest_move_of_a_slab_atom_Å": 0.11, "wavenumbers_cm-1": "73 100 136 151 182 206 258 332 480 508 684 720 737 825 1220 1394 1401 2934 3010 3029 3544", "poses_and_their_eV_above_it_on_the_structures_mesh": [["Si to 3 Mo; O to 2 Mo", 0.0], ["Si to 3 Mo; O to 1 Mo", 0.15], ["Si to 4 Mo; O to 1 Mo", 0.18], ["C to 1 Mo; Si to 3 Mo", 0.27]], "structure_Å": "C1 0.00 0.00 3.82; H2 -0.46 0.84 4.37; H3 1.08 0.01 4.01; H4 -0.41 -0.95 4.20; Si5 -0.31 0.17 1.97; O6 -2.15 0.11 1.91; H7 -2.75 -0.25 2.60; Mo(s) 0.90 -1.18 0.07; Mo(s) 0.05 1.53 -0.04; Mo(s) -1.78 -1.17 0.05; Mo(s) -2.77 1.43 0.10"}, "run_times": ["a search for a fragment's poses with the learned potential PET-MAD (71 atoms): 316 s on 16 vCPUs (Intel Xeon).", "relaxations with a learned potential, and not DFT (71 atoms): 17 s on one shared H100.", "rev-vdW-DF2 relaxation of a slab, 6 runs (64 to 71 atoms): 29 to 254 s each on 16 vCPUs (AMD EPYC, Intel Xeon).", "rev-vdW-DF2 single point on a slab, with a search for lower electronic states, 3 runs (64 to 71 atoms): 20 to 281 s each on 16 vCPUs (AMD EPYC).", "r²SCAN+rVV10 single point on a slab, with a search for lower electronic states, 2 runs (64 to 71 atoms): 152 to 166 s each on 16 vCPUs (AMD EPYC).", "optB88-vdW single point on a slab, with a search for lower electronic states, 2 runs (64 to 71 atoms): 41 to 128 s each on 16 vCPUs (AMD EPYC, Intel Xeon).", "RPBE single point on a slab, with a search for lower electronic states, 2 runs (64 to 71 atoms): 45 to 91 s each on 16 vCPUs (AMD EPYC).", "rev-vdW-DF2 force constants of an adsorbate by finite differences in the DFT code, 2 runs (71 atoms): 287 to 555 s each on 16 vCPUs (AMD EPYC, Intel Xeon)."]}